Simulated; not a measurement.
{"series": "B in place of the Si on the dangling bonds in a stack of Si₄O₅N₂ on Si(001)", "what_changes": "the site", "about": "These values are gathered from the members' own records, and the series may have further members that aren't given here. A pair of members is compared in the methods that have both. The methods disagree on it if two put it in opposite orders, each by more than any stated margin, and it's otherwise too close to tell if one is within that margin. Signs are counted likewise. A percentage is null where the mean size is within the margin. Agreement between methods doesn't show that they're right.", "quantities": [{"quantity": "the energy that passivation takes up, in eV, with atoms exchanged with their elements and the Fermi level at mid-gap in Si", "methods_and_checks": ["Plane-wave PAW DFT, with waves that fade out about a cutoff of 510 eV and end at 561, the one k-point (¼, ¼, ¼) and 0.01 eV of Gaussian smearing. The meta-GGA r²SCAN and the screened hybrid HSE06 each relaxed all the atoms, at a fixed lattice. The learned potential PET-MAD proposed the forms. Each defect is in its lowest held charge, and a group such as OH is whole unless a note says otherwise. A layer's band edges are calculated apart, in the same functional on a k-mesh, and lined up by the potential at its inner atoms. They are the bulk material's, and lack a thin layer's confinement, though a monolayer's are those of the lone sheet. A crystal's have r²SCAN's shift from spin–orbit coupling, which nothing else has, and a glass's lie in the tails of its bands. Against 10 measured activation energies of H₂'s reaction with dangling bonds and of the H's loss, with zero-point terms, HSE06 was 0.35 eV off on average (16% of their size). That missed our marks, but beat predicting no change between like cases. The others' mean misses were: HISS 0.36 eV (17%), r²SCAN 0.39 eV (18%). At the Si and Ge of a channel, its barriers counted from H₂ in the gas were on average 0.33 eV too low (21%), and its energies to free an H atom 0.48 eV too high (18%). Some of the measured barriers count from H₂ dissolved in the oxide, which could move that first error by 0.1 eV (6%) either way. Those are all in Si, SiGe, SiC or SiO₂, and no other material's, passivant's or step's energy was checked. r²SCAN's anharmonic X–H stretches were on average 2.6% from 12 measured ones, some of them on free surfaces. That failed our check, as it did no better between like cases than predicting no change. Against 10 measured levels of dangling bonds at Si and SiC under SiO₂, HSE06 was 0.58 eV off on average (28% of the gap). That failed our check, as it did no better between like cases than predicting no change. On Si its +1/0 levels were on average 0.31 eV too low (28%), and its 0/−1 levels 0.13 eV too high (12%). On SiC those of a C adatom over a second-layer C, which may not be the measured centre, were 2.01 eV too high (62%). Against 46 measured levels of main-group defects in bulk crystals, placed in the middle of such stacks' channels, HSE06 gave a value for 43, and was 0.13 eV off on average (7% of the gap). That missed our marks, but beat predicting no change between like cases. Against 24 measured levels of transition metals placed likewise, HSE06 was 0.18 eV off on average (13% of the gap). That passed our check. Against 9 measured levels in insulators, which are less surely assigned, HSE06 gave a value for 7, and was 0.54 eV off on average (8% of the insulator's calculated gap), mostly too low. That missed our marks, but beat predicting no change between like cases. Against 36 measured valence offsets at insulators, HSE06 was 0.73 eV off on average (36% of their size), mostly too low. That missed our marks, but beat predicting no change between like cases. HSE06's isotropic hyperfine couplings were a median of 22% from 9 measured ones. That missed our marks, but beat predicting no change between like cases."], "members": [{"member": "a dangling bond on Si, backed by three Si (a centre of the Pb family), at H119, 0.9 Å into the Si from interface 1, Si(001) under Si₄O₅N₂", "HSE06": 0.48, "HISS": 0.57, "r²SCAN": 0.48}, {"member": "a dangling bond on Si, backed by three Si (a model of the Pb1 centre), at H122, 1.1 Å into the Si from interface 2, Si(001) under Si₄O₅N₂", "HSE06": 0.11, "HISS": 0.18, "r²SCAN": 0.12}, {"member": "a dangling bond on Si, backed by two N and one O, at H148, 4.1 Å into the amorphous Si₄O₅N₂ from interface 1, Si(001) under Si₄O₅N₂", "HSE06": -0.95, "HISS": -0.83, "r²SCAN": -0.82}, {"member": "a dangling bond on Si, backed by two N and one O, at H150, 1.9 Å into the amorphous Si₄O₅N₂ from interface 1, Si(001) under Si₄O₅N₂", "note": "At mid-gap HSE06 has the charge +1 when bare, and 0 with the passivant.", "HSE06": -0.15, "HISS": 0.0, "r²SCAN": -0.28}], "agreement": {"margin": 0.05, "all methods": {"on_each_member's_sign": {"agree": 3, "disagree": 0, "too_close_to_tell": 1}, "on_each_pair's_order": {"agree": 6, "disagree": 0}}, "HISS against HSE06": {"on_each_member's_sign": {"agree": 3, "disagree": 0, "too_close_to_tell": 1}, "on_each_pair's_order": {"agree": 6, "disagree": 0}, "mean_difference": 0.107, "mean_absolute_difference_as_percent_of_the_mean_size": 25.4, "mean_absolute_difference_in_changes_between_members_as_percent_of_their_mean_size": 5.9}, "r²SCAN against HSE06": {"on_each_member's_sign": {"agree": 4, "disagree": 0}, "on_each_pair's_order": {"agree": 6, "disagree": 0}, "mean_difference": 0.0025, "mean_absolute_difference_as_percent_of_the_mean_size": 16.0, "mean_absolute_difference_in_changes_between_members_as_percent_of_their_mean_size": 17.4}}}, {"quantity": "the level 0/−1 with the passivant, in eV over the valence edge of Si", "methods_and_checks": ["Plane-wave PAW DFT, with waves that fade out about a cutoff of 510 eV and end at 561, the one k-point (¼, ¼, ¼) and 0.01 eV of Gaussian smearing. The meta-GGA r²SCAN and the screened hybrid HSE06 each relaxed all the atoms, at a fixed lattice. The learned potential PET-MAD proposed the forms. Each defect is in its lowest held charge, and a group such as OH is whole unless a note says otherwise. A layer's band edges are calculated apart, in the same functional on a k-mesh, and lined up by the potential at its inner atoms. They are the bulk material's, and lack a thin layer's confinement, though a monolayer's are those of the lone sheet. A crystal's have r²SCAN's shift from spin–orbit coupling, which nothing else has, and a glass's lie in the tails of its bands. Against 10 measured activation energies of H₂'s reaction with dangling bonds and of the H's loss, with zero-point terms, HSE06 was 0.35 eV off on average (16% of their size). That missed our marks, but beat predicting no change between like cases. The others' mean misses were: HISS 0.36 eV (17%), r²SCAN 0.39 eV (18%). At the Si and Ge of a channel, its barriers counted from H₂ in the gas were on average 0.33 eV too low (21%), and its energies to free an H atom 0.48 eV too high (18%). Some of the measured barriers count from H₂ dissolved in the oxide, which could move that first error by 0.1 eV (6%) either way. Those are all in Si, SiGe, SiC or SiO₂, and no other material's, passivant's or step's energy was checked. r²SCAN's anharmonic X–H stretches were on average 2.6% from 12 measured ones, some of them on free surfaces. That failed our check, as it did no better between like cases than predicting no change. Against 10 measured levels of dangling bonds at Si and SiC under SiO₂, HSE06 was 0.58 eV off on average (28% of the gap). That failed our check, as it did no better between like cases than predicting no change. On Si its +1/0 levels were on average 0.31 eV too low (28%), and its 0/−1 levels 0.13 eV too high (12%). On SiC those of a C adatom over a second-layer C, which may not be the measured centre, were 2.01 eV too high (62%). Against 46 measured levels of main-group defects in bulk crystals, placed in the middle of such stacks' channels, HSE06 gave a value for 43, and was 0.13 eV off on average (7% of the gap). That missed our marks, but beat predicting no change between like cases. Against 24 measured levels of transition metals placed likewise, HSE06 was 0.18 eV off on average (13% of the gap). That passed our check. Against 9 measured levels in insulators, which are less surely assigned, HSE06 gave a value for 7, and was 0.54 eV off on average (8% of the insulator's calculated gap), mostly too low. That missed our marks, but beat predicting no change between like cases. Against 36 measured valence offsets at insulators, HSE06 was 0.73 eV off on average (36% of their size), mostly too low. That missed our marks, but beat predicting no change between like cases. HSE06's isotropic hyperfine couplings were a median of 22% from 9 measured ones. That missed our marks, but beat predicting no change between like cases."], "members": [{"member": "a dangling bond on Si, backed by three Si (a centre of the Pb family), at H119, 0.9 Å into the Si from interface 1, Si(001) under Si₄O₅N₂", "HSE06": 0.75, "HISS": 1.0, "TASK": 0.53, "r²SCAN": 0.42}, {"member": "a dangling bond on Si, backed by three Si (a model of the Pb1 centre), at H122, 1.1 Å into the Si from interface 2, Si(001) under Si₄O₅N₂", "HSE06": 1.17, "HISS": 1.42, "TASK": 0.94, "r²SCAN": 0.82}], "agreement": {"margin": 0.05, "HISS against HSE06": {"on_each_member's_sign": {"agree": 2, "disagree": 0}, "on_each_pair's_order": {"agree": 1, "disagree": 0}, "mean_difference": 0.25, "mean_absolute_difference_as_percent_of_the_mean_size": 26.0, "mean_absolute_difference_in_changes_between_members_as_percent_of_their_mean_size": 0.0}, "TASK against HSE06": {"on_each_member's_sign": {"agree": 2, "disagree": 0}, "on_each_pair's_order": {"agree": 1, "disagree": 0}, "mean_difference": -0.225, "mean_absolute_difference_as_percent_of_the_mean_size": 23.4, "mean_absolute_difference_in_changes_between_members_as_percent_of_their_mean_size": 2.4}, "r²SCAN against HSE06": {"on_each_member's_sign": {"agree": 2, "disagree": 0}, "on_each_pair's_order": {"agree": 1, "disagree": 0}, "mean_difference": -0.34, "mean_absolute_difference_as_percent_of_the_mean_size": 35.4, "mean_absolute_difference_in_changes_between_members_as_percent_of_their_mean_size": 4.8}}}]}